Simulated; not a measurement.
{"formula": "AgPdBr5", "space_group": "C2/c", "property": "plasma frequency and Fermi velocity", "method": {"name": "r²SCAN+rVV10", "program": "The DFT code and BoltzTraP2 26.3.1", "known_error": "In our tests on 28 metals, its plasma frequencies missed the measured ones by 13% in the median and were mostly too high, most of all in the magnets Fe and FeSn, at 1.7 and 2.6 times the measured."}, "notes": ["BoltzTraP2 interpolated the bands from 9434 irreducible k-points. The sums over the Fermi surface are at 300 K, without spin–orbit coupling. The plasma frequency is Drude's, unscreened. All electrons are taken to have one mean free path λ, which isn't calculated. Correlations that make electrons heavier are left out.", "These are the figures of the magnetic order that is given, and can change much with that order.", "The remaining notes are on the crystal's structure and ground state.", "Without a U, r²SCAN+rVV10 can turn an insulating oxide or halide with moments into a metal.", "r²SCAN+rVV10 can give a metal moments that are too large, or that the real one lacks, and can choose the wrong order."], "caution": "Some of these results are doubtful; see the notes after them.", "values": {"plasma_frequency_eV": 1.22, "rms_fermi_velocity_1e5_m_per_s": 2.39, "resistivity_times_mean_free_path_1e-16_ohm_m2": 101, "lowest_plasma_frequency_eV": 0.38, "highest_plasma_frequency_eV": 2.03, "resistivity_times_mean_free_path_along_best_axis_1e-16_ohm_m2": 40.9, "resistivity_times_mean_free_path_along_worst_axis_1e-16_ohm_m2": 419}, "structure": {"cell": {"a": 9.873, "b": 8.382, "c": 9.932, "beta": 113.58}, "sites": [["Ag", "4e", 0, 0.0573, 0.25], ["Pd", "4c", 0.25, 0.25, 0], ["Br", "4e", 0, 0.7382, 0.25], ["Br", "8f", 0.1042, 0.3143, 0.1438], ["Br", "8f", 0.2054, 0.0371, 0.5127]], "relaxed_in": "r²SCAN+rVV10", "starting_structure": "a calculated one from the Alexandria database"}, "ground_state": {"method": "r²SCAN+rVV10", "program": "dft", "energy_above_hull_meV_per_atom": 42, "magnetic_order": "antiferromagnetic"}, "notes_on_the_results": {"notes": ["The plasma frequency is 2.03 eV along [101], 0.43 along b and 0.38 along [10−1], with a root mean square of 1.22. On their own k-mesh, these sums have 0.27 states per eV and atom at the Fermi level.", "The resistivity times λ is 40.9 × 10⁻¹⁶ Ω m² along [101], 356 along b and 419 along [10−1], with a harmonic mean of 101.", "These figures aren't quite converged: between the two densest k-meshes that were used, the lowest, the middle and the highest plasma frequency differ by 0.01, 0.00 and 0.07 eV, and their root mean square by 3%.", "Its free electrons move almost only along one direction. Such a metal often opens a gap by a Peierls distortion, which needs a larger cell or less symmetry than the relaxation allows."]}, "run_times": {"this_property": ["r²SCAN+rVV10 single point with band energies, 38 runs (14 atoms, 240 k-points, spin-polarised): from 1.9 min (bands at 57 k-points) to 4.7 min (bands at 394 k-points) on 16 vCPUs (Intel Xeon), summing to 1.9 h.", "BoltzTraP2, band interpolation and Boltzmann transport, 4 runs (14 atoms, 10 bands): from 4 s (165 irreducible k-points) to 13 s (1,183 irreducible k-points) on 4 vCPUs (AMD EPYC), summing to 28 s.", "BoltzTraP2, band interpolation and Boltzmann transport, 2 runs (14 atoms, 10 bands): 21 s (3,186 irreducible k-points) and 4.0 min (9,434 irreducible k-points) on 32 vCPUs.", "Together these used 33 vCPU-hours."]}}